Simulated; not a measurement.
{"series": "GaN with 8 Ca on cation sites and 8 X on cation sites, in a cell of 48 formula units, as a film at 0% strain", "what_changes": "the element X", "about": "These values are gathered from the members' own records, and the series may have further members that aren't given here. A pair of members is compared in the methods that have both. The methods disagree on it if two put it in opposite orders, each by more than any stated margin, and it's otherwise too close to tell if one is within that margin. Signs are counted likewise. A percentage is null where the mean size is within the margin. Agreement between methods doesn't show that they're right.", "quantities": [{"quantity": "the wurtzite phase's gap, in eV", "methods_and_checks": ["DFT, from structures that the learned potential PET-MAD proposed. Each semilocal functional has its own relaxations, and any other method is a single point on those of r²SCAN+rVV10. A film is a bulk cell, strained from its own composition's stress-free wurtzite phase. The gap counts a defect's level. The nearest checks against measurements follow. The HSE06 gap, against AlScN, AlBN, AlYN and ZnMgO films: 12% off on 13 values (mark 10%); the changes are 39% off; 7 of 8 go the right way. This missed our marks."], "members": [{"member": "Ti", "r²SCAN+rVV10": 1.74, "r²SCAN": 1.75, "PBEsol": 1.47, "LDA": 1.44, "HSE06": 2.61}, {"member": "Zr", "r²SCAN+rVV10": 1.7, "r²SCAN": 1.71, "PBEsol": 1.32, "LDA": 1.46, "HSE06": 2.49}, {"member": "Hf", "r²SCAN+rVV10": 1.67, "r²SCAN": 1.67, "PBEsol": 1.27, "LDA": 1.44, "HSE06": 2.46}, {"member": "Si", "r²SCAN+rVV10": 1.79, "r²SCAN": 1.78, "PBEsol": 1.37, "LDA": 1.58, "HSE06": 2.65}], "agreement": {"margin": 0.03, "all methods": {"on_each_member's_sign": {"agree": 4, "disagree": 0}, "on_each_pair's_order": {"agree": 2, "disagree": 1, "too_close_to_tell": 3}}, "r²SCAN against r²SCAN+rVV10": {"on_each_member's_sign": {"agree": 4, "disagree": 0}, "on_each_pair's_order": {"agree": 4, "disagree": 0, "too_close_to_tell": 2}, "mean_difference": 0.0025, "mean_absolute_difference_as_percent_of_the_mean_size": 0.4, "mean_absolute_difference_in_changes_between_members_as_percent_of_their_mean_size": 17.5}, "PBEsol against r²SCAN+rVV10": {"on_each_member's_sign": {"agree": 4, "disagree": 0}, "on_each_pair's_order": {"agree": 4, "disagree": 1, "too_close_to_tell": 1}, "mean_difference": -0.367, "mean_absolute_difference_as_percent_of_the_mean_size": 21.3, "mean_absolute_difference_in_changes_between_members_as_percent_of_their_mean_size": 117.5}, "LDA against r²SCAN+rVV10": {"on_each_member's_sign": {"agree": 4, "disagree": 0}, "on_each_pair's_order": {"agree": 3, "disagree": 0, "too_close_to_tell": 3}, "mean_difference": -0.245, "mean_absolute_difference_as_percent_of_the_mean_size": 14.2, "mean_absolute_difference_in_changes_between_members_as_percent_of_their_mean_size": 70.0}, "HSE06 against r²SCAN+rVV10": {"on_each_member's_sign": {"agree": 4, "disagree": 0}, "on_each_pair's_order": {"agree": 5, "disagree": 0, "too_close_to_tell": 1}, "mean_difference": 0.828, "mean_absolute_difference_as_percent_of_the_mean_size": 48.0, "mean_absolute_difference_in_changes_between_members_as_percent_of_their_mean_size": 77.5}}}, {"quantity": "the barrier to uniform reversal by the layered hexagonal structure, in meV per formula unit", "methods_and_checks": ["DFT, from structures that the learned potential PET-MAD proposed. Each semilocal functional has its own relaxations, and any other method is a single point on those of r²SCAN+rVV10. A film is a bulk cell, strained from its own composition's stress-free wurtzite phase. A barrier is its top over the starting state, so it leaves out the larger climb from any lower structure on the way. Barriers have no measured values. The nearest checks against measurements follow, for r²SCAN+rVV10. The steepest slope of a uniform reversal's energy against its polarisation, in stress-free cells, against alloy films' coercive fields: 4.0 times as large on 9 values (mark 50%). This missed our marks. In clamped AlScN it's 6 times. Films switch by nuclei and moving walls. That slope's relative changes, against those of coercive fields: the changes are 39% off; 12 of 14 go the right way. This met our marks."], "members": [{"member": "Ti", "r²SCAN+rVV10": 380.1, "r²SCAN": 382.7, "PBEsol": 354.8, "LDA": 364.0, "HSE06": 394.0}, {"member": "Zr", "r²SCAN+rVV10": 328.2, "r²SCAN": 328.6, "PBEsol": 302.0, "LDA": 309.0, "HSE06": 335.5}, {"member": "Hf", "r²SCAN+rVV10": 338.3, "r²SCAN": 338.9, "PBEsol": 317.4, "LDA": 319.6, "HSE06": 349.1}, {"member": "Si", "r²SCAN+rVV10": 507.4, "r²SCAN": 502.1, "PBEsol": 474.7, "LDA": 491.7, "HSE06": 514.3}], "agreement": {"margin": 2.0, "all methods": {"on_each_member's_sign": {"agree": 4, "disagree": 0}, "on_each_pair's_order": {"agree": 6, "disagree": 0}}, "r²SCAN against r²SCAN+rVV10": {"on_each_member's_sign": {"agree": 4, "disagree": 0}, "on_each_pair's_order": {"agree": 6, "disagree": 0}, "mean_difference": -0.425, "mean_absolute_difference_as_percent_of_the_mean_size": 0.6, "mean_absolute_difference_in_changes_between_members_as_percent_of_their_mean_size": 4.1}, "PBEsol against r²SCAN+rVV10": {"on_each_member's_sign": {"agree": 4, "disagree": 0}, "on_each_pair's_order": {"agree": 6, "disagree": 0}, "mean_difference": -26.3, "mean_absolute_difference_as_percent_of_the_mean_size": 6.8, "mean_absolute_difference_in_changes_between_members_as_percent_of_their_mean_size": 6.3}, "LDA against r²SCAN+rVV10": {"on_each_member's_sign": {"agree": 4, "disagree": 0}, "on_each_pair's_order": {"agree": 6, "disagree": 0}, "mean_difference": -17.4, "mean_absolute_difference_as_percent_of_the_mean_size": 4.5, "mean_absolute_difference_in_changes_between_members_as_percent_of_their_mean_size": 2.3}, "HSE06 against r²SCAN+rVV10": {"on_each_member's_sign": {"agree": 4, "disagree": 0}, "on_each_pair's_order": {"agree": 6, "disagree": 0}, "mean_difference": 9.72, "mean_absolute_difference_as_percent_of_the_mean_size": 2.5, "mean_absolute_difference_in_changes_between_members_as_percent_of_their_mean_size": 4.2}}}, {"quantity": "the barrier on the lowest free path found, in meV per formula unit", "methods_and_checks": ["DFT, from structures that the learned potential PET-MAD proposed. Each semilocal functional has its own relaxations, and any other method is a single point on those of r²SCAN+rVV10. A film is a bulk cell, strained from its own composition's stress-free wurtzite phase. A barrier is its top over the starting state, so it leaves out the larger climb from any lower structure on the way. On a free path the rows of atoms needn't reverse in step, so its barrier depends on the cell's size. The main method is r²SCAN+rVV10. The other methods have only the saddle that is highest in the main one. Barriers have no measured values. The nearest checks against measurements follow, for r²SCAN+rVV10. The steepest slope of a uniform reversal's energy against its polarisation, in stress-free cells, against alloy films' coercive fields: 4.0 times as large on 9 values (mark 50%). This missed our marks. In clamped AlScN it's 6 times. Films switch by nuclei and moving walls. That slope's relative changes, against those of coercive fields: the changes are 39% off; 12 of 14 go the right way. This met our marks."]}, {"quantity": "the polarisation that reverses by the layered hexagonal structure, in μC/cm²", "methods_and_checks": ["DFT, from structures that the learned potential PET-MAD proposed. Each semilocal functional has its own relaxations, and any other method is a single point on those of r²SCAN+rVV10. A film is a bulk cell, strained from its own composition's stress-free wurtzite phase. The nearest checks against measurements follow, for r²SCAN+rVV10. The polarisation, against the remanent one of AlScN, AlBN, AlYN, AlGdN, GaScN and ZnMgO films: 7% off on 15 values (mark 10%); the changes are 37% off; 6 of 6 go the right way. This met our marks."], "members": [{"member": "Ti", "r²SCAN+rVV10": 120.4, "r²SCAN": 120.1, "PBEsol": 120.4, "LDA": 122.5}, {"member": "Zr", "r²SCAN+rVV10": 113.0, "r²SCAN": 112.9, "PBEsol": 113.2, "LDA": 114.8}, {"member": "Hf", "r²SCAN+rVV10": 114.3, "r²SCAN": 114.2, "PBEsol": 114.4, "LDA": 116.4}, {"member": "Si", "r²SCAN+rVV10": 127.4, "r²SCAN": 126.7, "PBEsol": 127.0, "LDA": 129.6}], "agreement": {"margin": 0.3, "all methods": {"on_each_member's_sign": {"agree": 4, "disagree": 0}, "on_each_pair's_order": {"agree": 6, "disagree": 0}}, "r²SCAN against r²SCAN+rVV10": {"on_each_member's_sign": {"agree": 4, "disagree": 0}, "on_each_pair's_order": {"agree": 6, "disagree": 0}, "mean_difference": -0.3, "mean_absolute_difference_as_percent_of_the_mean_size": 0.3, "mean_absolute_difference_in_changes_between_members_as_percent_of_their_mean_size": 4.1}, "PBEsol against r²SCAN+rVV10": {"on_each_member's_sign": {"agree": 4, "disagree": 0}, "on_each_pair's_order": {"agree": 6, "disagree": 0}, "mean_difference": -0.025, "mean_absolute_difference_as_percent_of_the_mean_size": 0.1, "mean_absolute_difference_in_changes_between_members_as_percent_of_their_mean_size": 3.9}, "LDA against r²SCAN+rVV10": {"on_each_member's_sign": {"agree": 4, "disagree": 0}, "on_each_pair's_order": {"agree": 6, "disagree": 0}, "mean_difference": 2.05, "mean_absolute_difference_as_percent_of_the_mean_size": 1.7, "mean_absolute_difference_in_changes_between_members_as_percent_of_their_mean_size": 2.4}}}]}